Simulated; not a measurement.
{"formula": "Ge3N4", "space_group": "P6_3/m", "property": "pair of antisites", "of": {"defect": "Ge and N on each other's sites", "ends_as": "another defect, in which an exchanged atom lies far from the site that it was given", "charge": 0}, "method": {"name": "r²SCAN supercell, relaxed in a fixed cell", "program": "dft", "known_error": "It wasn't checked against measurement; in seven tests a larger cell changed it by up to 0.34 eV, and may change it by more where the two atoms aren't neighbours or leave their sites."}, "notes": ["Two nearby atoms of unlike elements, from among Ge and N, were exchanged in a supercell of 84 atoms that repeats every 10.1 Å, and all atoms were relaxed in the fixed cell.", "Only the neutral defect was calculated, though in a crystal with a gap a charged one may cost less.", "An element's sites are numbered in the order in which the structure lists them.", "The remaining notes are on the crystal's structure and ground state.", "The gap in r²SCAN is typically 20 to 30% too narrow, by our tests."], "caution": "Some of these results are doubtful; see the notes after them.", "values": {"energy_to_exchange_two_nearby_atoms_eV": 7.18}, "structure": {"cell": {"a": 8.044, "c": 3.08}, "sites": [["Ge", "6h", 0.1714, 0.4063, 0.25], ["N", "2c", "1/3", "2/3", 0.25], ["N", "6h", 0.3306, 0.3028, 0.25]], "relaxed_in": "r²SCAN", "starting_structure": "a calculated one from the Materials Project"}, "ground_state": {"method": "r²SCAN", "program": "dft", "energy_above_hull_meV_per_atom": 0, "magnetic_order": "none"}, "notes_on_the_results": {"notes": ["The cheapest pair is Ge–N2 (1.84 Å), whose exchange takes 7.18 eV.", "The exchanged N ends 1.2 Å and the exchanged Ge ends 0.9 Å from the site that it was given, so the energy is that of what the swap turns into, and not of a plain pair of antisites. The distances that shorten by 0.4 Å or more, to under 3.6 Å, are 1 Ge–N from 3.01 to 1.93 Å, 1 Ge–Ge from 3.81 to 3.08 Å, 1 Ge–N from 3.08 to 2.64 Å, 1 Ge–Ge from 4.40 to 3.47 Å, 1 Ge–N from 3.23 to 2.77 Å, 1 Ge–N from 3.35 to 2.85 Å and 3 more, which may include new bonds. Besides, 2 N and 1 Ge move by 0.6 to 1.2 Å.", "The crystal's gap in r²SCAN is 2.67 eV, and the swap leaves 2.0 electrons in it, about 0.3 eV above the valence band, and 2.0 electrons in it, about 0.8 eV above the valence band.", "A learned potential (PET-OMat) gave DFT its first guesses. It also pushed the atoms around this pair to look for other minima, and the lowest that it reached in that way led DFT to the form that counts. Also relaxed: Ge–N1 (1.83 Å), 0.02 eV higher; Ge–N2 (1.84 Å) from its first guess, 0.36 eV higher; Ge–N1 (3.58 Å), 1.59 eV higher. A further pair was relaxed only with that potential, which puts Ge–N1 (4.10 Å) higher, though it can misrank them."]}, "run_times": {"this_property": ["The learned potential PET-OMat, relaxations of a supercell with an antisite pair, 2 runs (84 atoms, 2 defect positions): 57 to 82 s each on 16 vCPUs (AMD EPYC).", "r²SCAN relaxation in a fixed cell, 6 runs (84 atoms, 9 k-points): from 37 s (5 steps) to 2.1 min (17 steps) on 16 vCPUs (AMD EPYC), summing to 6.2 min.", "r²SCAN single point, 11 runs (84 atoms): from 47 s (9 k-points, spin-polarised) to 79 s (3×3×3 k-mesh) on 16 vCPUs (AMD EPYC), summing to 10 min.", "r²SCAN single point, 2 runs (14 atoms): 6 s (54 k-points) and 9 s (162 k-points) on 4 vCPUs (AMD EPYC).", "Together these used 5.0 vCPU-hours.", "Its runs, timed or not, include those on the perfect crystal."]}}